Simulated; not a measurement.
{"formula": "Sc4Ru5Al", "space_group": "P4/mmm", "property": "relaxed structure and formation energy", "method": {"name": "r²SCAN", "program": "dft", "known_error": "On alloys and other crystals with few anions or none in our tests, it missed measured formation enthalpies by 0.05 eV per atom and volumes by 1.5% on average. Its competing phases and elements may have used any of our builds. Put on one zero, their energies agreed within 0.13 meV per atom in nine of ten, but about one magnetic run in fifty ended in another state."}, "notes": ["A learned potential took the relaxation's first steps, and DFT finished it. No distortion of lower symmetry was looked for, except any that an order of spins or orbitals brings, so the crystal may be unstable against one.", "The hull is built from a list of measured and predicted phases of these elements, in the same method. Most of those were relaxed by a learned potential and then loosely by DFT, which in a few left the potential's cell as it was.", "In our tests the cohesive energies of 22 transition metals missed by 0.4 eV per atom on average, and a compound carries its elements' errors in proportion.", "The states at the Fermi level are averaged over about 0.1 eV.", "A label such as Sc1 counts that element's sites, in the structure's order.", "The formation energy is relative to hcp Sc (ferromagnetic in r²SCAN, unlike the real metal; the moments lower that metal by about 40 meV per Sc atom), hcp Ru and fcc Al.", "Our list of phases has no other structure of this formula, so none was compared."], "caution": "Some of these results are doubtful; see the notes after them.", "structure": {"cell": {"a": 3.164, "c": 15.685}, "sites": [["Sc", "2g", 0, 0, 0.1025], ["Sc", "2g", 0, 0, 0.3076], ["Ru", "1c", 0.5, 0.5, 0], ["Ru", "2h", 0.5, 0.5, 0.2051], ["Ru", "2h", 0.5, 0.5, 0.4112], ["Al", "1b", 0, 0, 0.5]], "relaxed_in": "r²SCAN", "before_relaxation": {"source": "a calculated one from the Alexandria database", "space_group": "P4/mmm", "cell": {"a": 3.186, "c": 15.737}, "sites": [["Sc", "2g", 0, 0, 0.1025], ["Sc", "2g", 0, 0, 0.3066], ["Ru", "1c", 0.5, 0.5, 0], ["Ru", "2h", 0.5, 0.5, 0.2052], ["Ru", "2h", 0.5, 0.5, 0.4118], ["Al", "1b", 0, 0, 0.5]]}}, "values": {"formation_energy_eV_per_atom": -0.572, "energy_above_hull_meV_per_atom": 18, "cohesive_energy_eV_per_atom": 5.69, "band_gap_eV": 0.0, "states_at_fermi_level_per_eV_per_atom": 0.82, "unenhanced_sommerfeld_coefficient_mJ_per_K2_per_mol_of_atoms": 1.93, "density_g_per_cm3": 7.53, "volume_Å3_per_atom": 15.7, "magnetic_order": "ferromagnetic", "kind_of_order_is_decided_in_this_method": false, "dimensions_of_bonding": 3, "is_polar": false, "nearest_neighbours_Å": {"Ru–Al": 2.64, "Sc–Ru": 2.75}, "neighbours": {"Sc1": "8 Ru (4 at 2.75 and 4 at 2.76 Å) and 6 Sc (4 at 3.16, 1 at 3.21 and 1 at 3.22 Å)", "Sc2": "8 Ru (4 at 2.76 and 4 at 2.77 Å), 1 Al at 3.02 Å and 5 Sc (4 at 3.16 and 1 at 3.22 Å)", "Ru1": "8 Sc at 2.75 Å and 6 Ru (4 at 3.16 and 2 at 3.22 Å)", "Ru2": "8 Sc at 2.76 Å and 6 Ru (4 at 3.16, 1 at 3.22 and 1 at 3.23 Å)", "Ru3": "4 Al at 2.64 Å, 4 Sc at 2.77 Å and 6 Ru (1 at 2.79, 4 at 3.16 and 1 at 3.23 Å)", "Al": "8 Ru at 2.64 Å and 2 Sc at 3.02 Å"}, "shortest_distances_of_other_pairs_Å": {"Al–Al": 3.16}, "lowest_mixture_of_other_formulas": [{"formula": "ScRu", "space_group": "Pm-3m", "share_of_atoms": 0.8, "formation_energy_eV_per_atom": -0.559, "structure_is_from": "the Materials Project"}, {"formula": "RuAl", "space_group": "Pm-3m", "share_of_atoms": 0.2, "formation_energy_eV_per_atom": -0.712, "structure_is_from": "the Materials Project"}], "energy_above_that_mixture_meV_per_atom": 18}, "notes_on_the_results": {"notes": ["The magnetic order is undecided, since the lowest states are too close to rank with confidence. DFT often gives a metal weak moments that the real one lacks, so this one's may not be real."]}, "run_times": {"relaxation_and_ground_state": ["The learned potential PET-MAD, first guess at the structure, which DFT may not use (10 atoms): 11 s on 4 vCPUs (AMD EPYC).", "r²SCAN single point, 5 runs (10 atoms): from 9 s (256 k-points, light settings) to 26 s (256 k-points, spin-polarised, light settings) on 4 vCPUs (AMD EPYC), summing to 81 s.", "r²SCAN single point, 11 runs (spin-polarised): from 9 s to 65 s (both of those: 20 atoms, 128 k-points, light settings) on 16 vCPUs (AMD EPYC), summing to 4.1 min.", "r²SCAN relaxation, 3 runs (10 atoms): from 12 s (576 k-points, 4 steps) to 19 s (576 k-points, spin-polarised, 4 steps) on 16 vCPUs (AMD EPYC), summing to 46 s.", "r²SCAN single point with band energies (10 atoms, 576 k-points, bands at 162 k-points, spin-polarised): 23 s on 16 vCPUs (AMD EPYC).", "Together these used 91 vCPU-minutes."]}}